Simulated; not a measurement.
{"formula": "Ca2YGa8", "space_group": "Immm", "property": "relaxed structure and formation energy", "method": {"name": "r²SCAN", "program": "dft", "known_error": "On alloys and other crystals with few anions or none in our tests, it missed measured formation enthalpies by 0.05 eV per atom and volumes by 1.5% on average. Its competing phases and elements may have used any of our builds. Put on one zero, their energies agreed within 0.13 meV per atom in nine of ten, but about one magnetic run in fifty ended in another state."}, "notes": ["A learned potential took the relaxation's first steps, and DFT finished it. No distortion of lower symmetry was looked for, except any that an order of spins or orbitals brings, so the crystal may be unstable against one.", "The hull is built from a list of measured and predicted phases of these elements, in the same method. Most of those were relaxed by a learned potential and then loosely by DFT, which in a few left the potential's cell as it was.", "In our tests the cohesive energies of 22 transition metals missed by 0.4 eV per atom on average, and a compound carries its elements' errors in proportion.", "The states at the Fermi level are averaged over about 0.1 eV.", "A label such as Ga1 counts that element's sites, in the structure's order.", "The formation energy is relative to fcc Ca, hcp Y (ferromagnetic in r²SCAN, unlike the real metal; the moments lower that metal by about 40 meV per Y atom) and α-Ga.", "Our list of phases has no other structure of this formula, so none was compared."], "structure": {"cell": {"a": 4.236, "b": 4.249, "c": 25.322}, "sites": [["Ca", "4i", 0, 0, 0.1436], ["Y", "2b", 0, 0.5, 0.5], ["Ga", "4i", 0, 0, 0.3093], ["Ga", "4i", 0, 0, 0.4062], ["Ga", "4j", 0.5, 0, 0.2501], ["Ga", "4j", 0.5, 0, 0.4526]], "relaxed_in": "r²SCAN", "before_relaxation": {"source": "a calculated one, made by putting other elements into a structure from the Materials Project or the Crystallography Open Database and relaxing it with the learned potential PET-OMat", "space_group": "Immm", "cell": {"a": 4.278, "b": 4.312, "c": 25.569}, "sites": [["Ca", "4i", 0, 0, 0.1438], ["Y", "2b", 0, 0.5, 0.5], ["Ga", "4i", 0, 0, 0.3093], ["Ga", "4i", 0, 0, 0.4065], ["Ga", "4j", 0.5, 0, 0.2499], ["Ga", "4j", 0.5, 0, 0.4528]]}}, "values": {"formation_energy_eV_per_atom": -0.562, "energy_above_hull_meV_per_atom": 4, "cohesive_energy_eV_per_atom": 3.38, "band_gap_eV": 0.0, "states_at_fermi_level_per_eV_per_atom": 0.3, "unenhanced_sommerfeld_coefficient_mJ_per_K2_per_mol_of_atoms": 0.7, "density_g_per_cm3": 5.3, "volume_Å3_per_atom": 20.72, "magnetic_order": "none", "dimensions_of_bonding": 3, "is_polar": false, "nearest_neighbours_Å": {"Ga–Ga": 2.4, "Y–Ga": 3.19, "Ca–Ga": 3.23}, "neighbours": {"Ca": "14 Ga (6 at 3.23, 4 at 3.25 and 4 at 3.43 Å)", "Y": "12 Ga (4 at 3.19 and 8 at 3.23 Å)", "Ga1": "5 Ga (1 at 2.45, 2 at 2.59 and 2 at 2.60 Å) and 4 Ca at 3.23 Å", "Ga2": "3 Ga (2 at 2.42 and 1 at 2.45 Å), 2 Y at 3.19 Å and 4 Ca at 3.25 Å", "Ga3": "8 Ga (2 at 2.59, 2 at 2.60 and 4 at 3.00 Å) and 4 Ca at 3.43 Å [distorted cuboctahedron]", "Ga4": "3 Ga (1 at 2.40 and 2 at 2.42 Å), 4 Y at 3.23 Å and 2 Ca at 3.23 Å"}, "lowest_mixture_of_other_formulas": [{"formula": "CaGa4", "space_group": "I4/mmm", "share_of_atoms": 0.455, "formation_energy_eV_per_atom": -0.422, "structure_is_from": "the Materials Project"}, {"formula": "CaGa2", "space_group": "P6_3/mmc", "share_of_atoms": 0.273, "formation_energy_eV_per_atom": -0.601, "structure_is_from": "the Materials Project"}, {"formula": "YGa2", "space_group": "P6/mmm", "share_of_atoms": 0.273, "formation_energy_eV_per_atom": -0.773, "structure_is_from": "the Materials Project"}], "energy_above_that_mixture_meV_per_atom": 4}, "notes_on_the_results": {"notes": ["No moments survive from a start with parallel spins."]}, "run_times": {"relaxation_and_ground_state": ["The learned potential PET-MAD, first guess at the structure, which DFT may not use (11 atoms): 19 s on 4 vCPUs (AMD EPYC).", "r²SCAN single point, 4 runs (11 atoms): from 9 s (49 k-points, spin-polarised) to 26 s (400 k-points) on 4 vCPUs (AMD EPYC), summing to 65 s.", "r²SCAN relaxation, 2 runs (11 atoms, 4 steps): 11 s (200 k-points) and 13 s (400 k-points) on 16 vCPUs (AMD EPYC).", "r²SCAN single point with band energies (11 atoms, 200 k-points, bands at 174 k-points): 9 s on 16 vCPUs (AMD EPYC).", "Together these used 14 vCPU-minutes."]}}